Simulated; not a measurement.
{"formula": "Sc2Pd6Al", "space_group": "R-3m", "property": "optical response and colour of a metal", "method": {"name": "r²SCAN", "program": "dft", "known_error": "In our tests on 21 metals, its reflectance near 633 nm missed the measured one by 4 percentage points in the median, but by 19 to 28 in copper, TiN and AuAl₂, and in an earlier test by 38 in VN."}, "notes": ["The spectrum is that of independent particles, without local fields or spin–orbit coupling. The free electrons' damping isn't calculated, but taken as 0.1 eV. The transitions between bands are smeared by 0.1 eV, and their lifetimes, which would smooth peaks and dips, are left out.", "A reflectance is a flat surface's at normal incidence, and the colour is that of its mirror reflection in daylight. They and ε are means over polarisations. The film is free-standing and has that mean ε, and the sunlight is AM1.5G. The sphere is far smaller than the wavelength, and a value for a range is a mean over photon energy. The dip is the lowest clear local minimum from 390 to 750 nm, and its place is only rough.", "The lowest plasmon is taken as the first energy at which ε₁ rises through zero with an ε₂ under 2, or under 5 if that zero is sharp. The strongest peak of energy loss can lie far higher. Over 8 eV ε₁ often grazes zero, so the plasmon can be many eV wide, and another zero could have counted. Its energy hasn't been tested against measurement."], "values": {"unscreened_plasma_energy_of_free_electrons_eV": 4.8, "least_unscreened_plasma_energy_over_polarisations_eV": 3.85, "polarisation_of_plasmon_and_onset": "along c", "lowest_plasmon_eV": 8.71, "interband_onset_eV": null, "reflectance_percent": {"450 nm": 58, "550 nm": 59, "633 nm": 55, "650 nm": 54}, "permittivity_at_633_nm": {"ε1": 3.7, "ε2": 25}, "dip_in_reflectance": {"wavelength_nm": 700, "reflectance_percent": 53}, "interband_ε2": {"0.5 eV": 25, "0.75 eV": 25, "1 eV": 19, "1.25 eV": 24, "1.5 eV": 24, "2 eV": 25, "3 eV": 15, "5 eV": 5.9}, "colour_CIELAB": {"L*": 80, "a*": -1, "b*": 0, "C*": 1}, "sunlight_absorbed_by_an_opaque_piece_percent": 40, "daylight_through_a_10_nm_film_percent": 18, "width_of_hyperbolic_range_eV": 0.0, "absorption_of_a_small_sphere_in_water_um2_per_um3": {"400 to 700 nm": 13, "700 to 1350 nm": 5.4}, "mean_interband_ε2_from_800_to_2500_nm": 23}, "structure": {"cell": {"a": 5.513, "c": 17.13}, "sites": [["Sc", "6c", 0, 0, 0.2791], ["Pd", "18h", 0.1632, 0.8368, 0.5654], ["Al", "3a", 0, 0, 0]], "relaxed_in": "r²SCAN", "starting_structure": "a guess, made by putting other elements into a known structure and scaling its cell"}, "ground_state": {"method": "r²SCAN", "program": "dft", "energy_above_hull_meV_per_atom": 142, "magnetic_order": "none"}, "notes_on_the_results": {"notes": ["The free electrons' plasma energy is 4.80 eV (3.9 across c and 6.3 along c). The plasmon is given for light polarised along c, where the crystal conducts best. That polarisation's ε₁ first rises through zero at 1.67 eV, but with an ε₂ of 14 that is too damped to count as a plasmon. The lowest zero that is sharp, or has little loss, is the plasmon at 8.71 eV.", "Up to 8 eV, the mean ε₂ of the transitions between bands has a local peak of 26 at 2.1 eV. For light polarised along c, the ε₂ of the transitions between bands is already over 1 at 0.3 eV, the lowest energy that is looked at, so no onset is given. A clear window, in which it stays under 1 just above the plasmon, is looked for only where the plasmon lies under 5 eV.", "At 633 nm, depending on the polarisation, it reflects 56% across c and 51% along c, a contrast of 5 points.", "The absorption of a small sphere of it in water has no strong, clear peak between 0.5 and 5 eV, but rises to 87 μm² per μm³ by 5 eV. The sphere's plasmon needs ε₁ near −3.5 and a small ε₂.", "From 0.74 eV to 1.66 eV, ε₁ is negative for one polarisation and positive for another. But to count as hyperbolic it has to be larger in size than ε₂ in both, and no such range is 0.05 eV wide. Within that stretch it comes nearest at 1.08 eV, where ε is 15 + 27i across c and −28 + 12i along c."]}, "run_times": {"this_property": ["r²SCAN single point with independent-particle optics (9 atoms, 448 k-points, 154 bands, k·p interpolation between the k-points): 2.2 min on 4 vCPUs (AMD EPYC)."]}}